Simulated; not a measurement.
{"formula": "Rb3ClF2", "space_group": "Immm", "property": "electric field gradients and quadrupole couplings", "method": {"name": "r²SCAN+rVV10", "program": "dft", "known_error": "In our tests on 74 crystals, 83 quadrupole couplings of various elements lay typically 10% from the measured ones, and within 25% four times in five, though small ones can be far off."}, "notes": ["The gradients are for atoms at rest. Vzz is the tensor's principal value of largest size. A coupling is the size of eQVzz/h, for the isotope's tabulated quadrupole moment Q (Stone, IAEA, INDC(NDS)-0833, 2021). A site's number counts its element's sites in the structure's order.", "The remaining notes are on the crystal's structure and ground state.", "The gap of a halide in r²SCAN+rVV10 is typically 25 to 35% too narrow, by our tests."], "structure": {"cell": {"a": 4.188, "b": 5.468, "c": 14.194}, "sites": [["Rb", "2a", 0, 0, 0], ["Rb", "4j", 0.5, 0, 0.3099], ["Cl", "2c", 0.5, 0.5, 0], ["F", "4i", 0, 0, 0.1883]], "relaxed_in": "r²SCAN+rVV10", "starting_structure": "a calculated one from the Alexandria database"}, "values": {"sites": {"Rb1": {"Vzz_1e21_V_per_m2": -9.51, "asymmetry": 0.32, "isotope": "87Rb", "quadrupole_coupling_size_MHz": 30.7, "highest_NQR_line_MHz": 15.6}, "Rb2": {"Vzz_1e21_V_per_m2": -3.03, "asymmetry": 0.6, "isotope": "87Rb", "quadrupole_coupling_size_MHz": 9.78, "highest_NQR_line_MHz": 5.18}, "Cl": {"Vzz_1e21_V_per_m2": 1.05, "asymmetry": 0.02, "Vzz_axis": "along b", "isotope": "35Cl", "quadrupole_coupling_size_MHz": 2.07, "highest_NQR_line_MHz": 1.03}, "F": {"Vzz_1e21_V_per_m2": 0.43, "asymmetry": 0.7}}}, "ground_state": {"method": "r²SCAN+rVV10", "program": "dft", "energy_above_hull_meV_per_atom": 37, "magnetic_order": "none"}, "notes_on_the_results": {"notes": ["By Löwdin's projections, Cl's p orbital along the axis of Vzz holds 1.93 electrons, and the two across it 1.93 each on average. These counts move charge from anions to cations, so they compare only between sites with like neighbours, and to about 0.03 electron. In our tests an imbalance of under 0.2 electron followed the gradient poorly."]}, "run_times": {"this_property": ["r²SCAN+rVV10 single point with electric field gradients (6 atoms, 240 k-points): 16 s on 4 vCPUs (Intel Xeon).", "r²SCAN+rVV10 single point (6 atoms, 240 k-points): 19 s on 4 vCPUs (Intel Xeon).", "Together these used 2.3 vCPU-minutes."]}}